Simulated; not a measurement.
{"what": "Modifying a surface, as before an etch: OH replaced by Cl, on hydroxylated anatase TiO₂(001), with 4.7 terminal OH per nm²", "coverage": "2 exchanges in the cell, which is 1.6 per nm², or 2/9 for each (1×1) cell of the unreconstructed face", "series": "The coverage changes, through 1, 2, 4 and 6 in the cell.", "method": "Plane-wave PAW DFT in our DFT code, with a smooth cutoff centred on 570 eV, a Γ-centred 2×2 mesh, a dipole correction, and Gaussian smearing of 0.02 eV, extrapolated to zero. Slabs and gases were relaxed in r²SCAN+rVV10. RPBE, rev-vdW-DF2 and HSE06 are single points on the r²SCAN+rVV10 structures and lattice, and of those only rev-vdW-DF2 has dispersion. The cell keeps the untreated lattice, so a modified layer can be strained. Energies have no zero-point, thermal or spin–orbit terms, and none is a barrier. Each slab's energy had a search for lower electronic states, spin-polarised ones included (a lighter one in HSE06). Each gas is the lowest of a few shapes, in each functional's own lowest spin, which needn't be the measured ground state.", "starting_surface": "Ti₃₆H₁₂O₇₈, over 128.3 Å². The slab was cut from the bulk crystal, with 4 trilayers, of which the lowest 2 are held. Split water has opened every third row of its Ti–O–Ti bridges, at places that were sought with the learned potential PET-MAD and ranked in r²SCAN+rVV10. Its back has the same ending, which is held too. The spacing of the opened rows is this cell's, and the slab leaves out the real clean face's reconstruction. One OH in six gives no hydrogen bond.", "search": "Basin hopping with short anneals, on the learned potentials PET-MAD-XS and PET-MAD-S (1.6), which have no spin, tried 4,264 structures, with the added atoms on the surface, in its bonds and beneath it. The lowest structures with other added elements were also tried here, first on a learned potential. The surface's own atoms could move, but none was added or lost beyond the exchange, which fixes only the net composition. A structure didn't count if a molecule had come off (but for a hydride that hydrogen bonds hold), if two like added atoms had bonded, if one lay among the held atoms, or if it stood over 6 Å above the starting top. DFT calculated 17 of them and relaxed 17, with PET-MAD-S choosing the optimiser's steps. The lowest in this cell needn't be the real surface's form, nor one that it can reach.", "known_errors": "This surface's values haven't been checked against measurements. On elemental metals, r²SCAN+rVV10 overbound 14 measured adatoms by a mean 12% of their bonds (0.41 eV), and RPBE erred by 5%. Against nine measured enthalpies of reactions among main-group gases, the bare electronic energies were off by a mean 2% (0.16 eV) in r²SCAN+rVV10, 8% in RPBE, 5% in rev-vdW-DF2 and 2% in HSE06. Against four of tungsten's fluorides, which also lack spin–orbit coupling, r²SCAN+rVV10 overbound by a mean 7% (0.9 eV). Removal energies haven't been checked against measurements, and aren't etch rates. They can jump by several eV between coverages, with how well the hole heals. Of about 1,600 whose remaining atoms another calculation also reached, a fifth were over 10% lower with the rest in its lowest known form. RPBE's removal energies can be far below the others'. In one test each on Si, TiN and HfO₂, relaxing the slabs in RPBE at its own volume raised them by 1, 5 and 19% (up to 0.65 eV), which closed under a fifth of that difference. A second search, twice as hard and from another seed, ended over 0.05 eV a cell above or below the first in 3 of 78 plain overlayers, and in 33 of 76 rebuilt layers. Those 33 differed by a median 3% of the mean reaction energy (0.04 eV), and four by over 10%. On the same structures and one k-point, VASP differed from our DFT code by a mean 0.7% in both 173 reaction energies (0.01 eV) and 100 removal energies (0.03 eV).", "lowest_structure_in_r²SCAN+rVV10": "The added atoms lie on the surface, and break none of its back bonds.", "reaction_energies_eV (negative is downhill)": [{"reaction": "OH(surface) + HCl(g) → Cl(surface) + H₂O(g)", "mean_from_the_starting_surface": {"r²SCAN+rVV10": -0.05, "RPBE": -0.09, "rev-vdW-DF2": -0.04, "HSE06": -0.05}, "methods_on_its_sign": "they agree", "mean_from_1_to_2_in_the_cell": {"r²SCAN+rVV10": -0.01, "RPBE": -0.03, "rev-vdW-DF2": -0.01, "HSE06": -0.02}}, {"reaction": "OH(surface) + 1/2 Cl₂(g) → Cl(surface) + 1/2 O₂(g) + 1/2 H₂(g)", "mean_from_the_starting_surface": {"r²SCAN+rVV10": 1.48, "RPBE": 1.37, "rev-vdW-DF2": 1.52, "HSE06": 1.59}, "methods_on_its_sign": "they agree"}], "the_modified_layer": {"about": "All in r²SCAN+rVV10, as means over each group. For the surface's own atoms, two numbers are the values before and after the modification. Bonds are judged by distance. A back bond joins two of the starting surface's atoms, other than H and terminal groups, and counts as broken once it's 25% longer or another atom has gone into it. ICOHP (more negative for a stronger covalent bond, and not a bond energy) and the bond order ICOBI come from our DFT code's own, still provisional projection, and compare only between bonds of the same elements. Bader's charges are left out where their basins are in doubt. Löwdin's depend on the projection, and show only trends.", "added_atoms": [{"atoms": "2 Cl, bonded to 1 Ti", "height_over_those_Å": 2.14, "Bader_charge_e": -0.6, "Löwdin_charge_e": -0.33, "Cl–Ti": {"length_Å": 2.29, "ICOHP_eV": -4.04, "ICOBI": 0.78}}], "lowest_and_highest_added_atom_over_the_starting_top_Å": [-0.16, -0.13], "mean_distance_to_the_nearest_like_added_atom_Å": {"Cl": 5.48}, "the_surface's_atoms": [{"atoms": "2 Ti, bonded to 1 Cl of the added atoms", "rise_Å": 0.09, "Bader_charge_e": [2.32, 2.26], "change_of_Löwdin_charge_e": -0.09, "back_bonds_an_atom": {"before": 4.5, "kept": 4.0, "lost_in_the_exchange": 0.5}, "kept_back_bonds": {"to": "O", "length_Å": [1.909, 1.907], "ICOHP_eV": [-4.66, -4.89], "ICOBI": [0.697, 0.77]}}], "broken_back_bonds_in_the_cell": 0}, "levels_eV": {"about": "The edges are the highest filled and lowest empty levels on the mesh, from the vacuum over the top face. The whole slab's are often states of its untreated back, so the upper half's take only levels with a third or more of their weight above about the starting slab's middle, and can jump by 1 eV or more as a level crosses that share. They are a thin slab's, which may be surface states, and aren't the bulk's ionisation energy or electron affinity.", "edges": {"r²SCAN+rVV10": {"before": {"whole_slab": [-7.97, -5.15], "upper_half": [-7.97, -5.15]}, "after": {"whole_slab": [-8.41, -5.61], "upper_half": [-8.41, -5.61]}}, "HSE06": {"before": {"whole_slab": [-8.77, -4.8], "upper_half": [-8.77, -4.8]}, "after": {"whole_slab": [-9.16, -5.26], "upper_half": [-9.16, -5.26]}}}, "rise_of_the_vacuum_level_over_the_held_atoms'_potential": {"r²SCAN+rVV10": 0.47, "RPBE": 0.48, "rev-vdW-DF2": 0.45, "HSE06": 0.47}}, "other_structures": {"others_that_r²SCAN+rVV10_relaxed_to_within_0.01_to_0.2_eV_a_cell": 8, "some_with_other_sites_or_bonds (which needn't be the next lowest)": [{"r²SCAN+rVV10_energy_above_this_one_eV_a_cell": 0.01, "added_atoms": "2 Cl bonded to 1 Ti. Broken bonds of the surface's own: 1."}, {"r²SCAN+rVV10_energy_above_this_one_eV_a_cell": 0.02, "added_atoms": "1 Cl bonded to 1 Ti; 1 Cl bonded to 2 Ti. Broken bonds of the surface's own: 1."}]}, "structure": {"about": "Relaxed in r²SCAN+rVV10, in Cartesian Å, and without its 90 deepest atoms.", "cell": [[11.325, 0.0, 0.0], [0.0, 11.325, 0.0], [0.0, 0.0, 31.0]], "added": ["Cl 3.52 5.20 13.66", "Cl 7.53 8.95 13.63"], "others": ["H 1.01 5.09 13.53", "H 7.53 6.96 13.42", "H 3.71 3.25 13.34", "O 7.53 6.04 13.09", "H 11.31 3.40 13.06", "O 0.17 4.96 13.05", "O 3.77 2.35 12.97", "O 11.29 2.41 12.93", "O 11.29 11.01 12.09", "O 3.81 11.03 12.06", "O 11.30 7.66 12.05", "O 7.56 3.46 12.02", "O 7.54 0.09 11.96", "O 3.84 7.66 11.96", "Ti 7.54 5.19 11.57", "Ti 11.30 5.97 11.52", "Ti 0.00 1.40 11.51", "Ti 7.55 9.75 11.51", "Ti 3.76 1.41 11.50", "Ti 3.77 5.98 11.50", "Ti 11.29 9.37 11.35", "Ti 3.80 9.40 11.30", "Ti 7.55 1.82 11.26", "O 5.61 5.49 11.12", "O 9.46 5.53 11.11", "O 1.90 5.69 11.08", "O 9.37 9.33 11.04", "O 5.73 9.36 11.03", "O 1.89 1.61 11.03", "O 1.89 9.35 11.00", "O 5.64 1.72 10.98", "O 9.45 1.69 10.98"]}, "run_times": ["r²SCAN+rVV10 relaxation of the starting surface in our DFT code, with other functionals' single points (126 atoms): 705 s on 16 vCPUs (AMD EPYC).", "r²SCAN+rVV10 relaxations of a gas in our DFT code, with other functionals' single points, 5 runs (2 to 3 atoms): 29 to 800 s each on 8 vCPUs (AMD EPYC).", "r²SCAN+rVV10 relaxations with the treatment undone, in our DFT code (126 atoms): 680 s on 16 vCPUs (Intel Xeon).", "HSE06 single points in our DFT code, from r²SCAN+rVV10's states (126 atoms): 58 s on one H100.", "basin hopping on the learned potentials PET-MAD-XS and PET-MAD-S (1.6), 2 runs (124 atoms): 1,338 to 1,593 s each on 16 vCPUs (AMD EPYC, Intel Xeon).", "r²SCAN+rVV10 relaxations of a coverage's candidates in our DFT code, with other functionals' single points, 2 runs (124 atoms): 830 to 3,837 s each on 16 vCPUs (AMD EPYC).", "relaxations with a learned potential, and not DFT (124 atoms): 4 s on one shared H100.", "a look for atoms to remove, on the learned potential PET-MAD-S (1.6): 2 s on 16 vCPUs (AMD EPYC).", "HSE06 single points in our DFT code, from r²SCAN+rVV10's states (124 atoms): 57 s on one H200."]}